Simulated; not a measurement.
{"formula": "Cs3AlGe2O7", "space_group": "C2/c", "property": "lattice thermal conductivity", "of": {"temperature_K": 300}, "method": {"name": "the phonons' Boltzmann equation with three-phonon, four-phonon and isotope scattering, and wave-like tunnelling between branches, on forces from r²SCAN", "program": "The DFT code, phono3py 4.13 and FourPhonon 1.3, with our own scripts for the force constants", "known_error": "In our test of r²SCAN near 300 K on 7 crystals with such strongly damped phonons, it was typically a factor of 1.4 from the measured value, and mostly too low."}, "notes": ["The conductivity is a mean over directions, for the perfect lattice as it is at 0 K, whether or not that survives to this temperature.", "The force constants were fitted to the forces in 70 randomly displaced supercells, with Born charges found by perturbation theory with r²SCAN.", "The strongest bonds set the cubic forces' share, which says little of a loosely held atom.", "The carriers' medians are weighted by the heat that each mode carries, and that of the free path needn't be the product of the other two. These medians follow whichever modes still carry the heat, so more scattering can raise them.", "The carriers' speed along a direction is only its part that way, and the figures that name no direction are of the mean.", "Branches are counted from the lowest at each wavevector.", "The phonons' mesh has 210 wavevectors, and a listed mode's share of the heat is that of all its equivalent wavevectors together. The modes nearest Γ also stand for the longer waves that the mesh misses, so their shares, and those of the lowest frequencies, depend on the mesh. The four-phonon rates are sampled at random, so the lifetime and share of a mode that is scattered mostly that way can be far off.", "Tunnelling between branches is in the conductivity, and is left out of the shares of the heat and of the medians.", "An element's sites are numbered in the order in which the structure lists them.", "Wavevectors q are in the reciprocal axes of the conventional cell. After ≡ comes the shortest equivalent one.", "The remaining notes are on the crystal's structure and ground state.", "The gap in r²SCAN is typically 20 to 30% too narrow, by our tests."], "caution": "Some of these results are doubtful; see the notes after them.", "structure": {"cell": {"a": 9.684, "b": 17.272, "c": 7.657, "beta": 126.72}, "sites": [["Cs", "4e", 0, 0.0125, 0.25], ["Cs", "8f", 0.2112, 0.1956, 0.7307], ["Al", "4e", 0, 0.4415, 0.25], ["Ge", "8f", 0.1618, 0.4009, 0.7388], ["O", "4e", 0, 0.6444, 0.25], ["O", "8f", 0.1005, 0.3788, 0.476], ["O", "8f", 0.1403, 0.1361, 0.0607], ["O", "8f", 0.158, 0.4979, 0.2661]], "relaxed_in": "r²SCAN", "starting_structure": "a measured one from the Crystallography Open Database"}, "values": {"conductivity_W_per_m_K": 1.0, "conductivity_by_axis_W_per_m_K": {"a": 1.0, "b": 0.56, "c": 1.6}, "principal_conductivities_W_per_m_K": [0.56, 0.9, 1.6], "isotopically_pure_conductivity_W_per_m_K": 1.0, "conductivity_in_100_nm_grains_W_per_m_K": 0.88, "conductivity_by_axis_within_one_100_nm_grain_W_per_m_K": {"a": 0.91, "b": 0.46, "c": 1.4}, "frequency_below_which_heat_is_carried_in_100_nm_grains_cm-1": {"50%": 37, "90%": 362}, "percent_of_heat_by_the_lowest_three_branches_in_100_nm_grains": 53, "lattice_thermal_diffusivity_mm2_per_s": 0.62, "isochoric_heat_capacity_MJ_per_m3_K": 1.63, "heat_carriers": {"median_free_path_nm": 13, "median_speed_km_per_s": 1.7, "median_lifetime_ps": 7.2, "percent_of_heat_capacity_that_carries_half_the_heat": 0.93}, "heat_carriers_along_the_best_direction": {"median_speed_km_per_s": 1.5, "median_lifetime_ps": 3.2, "percent_of_heat_capacity_that_carries_half_the_heat": 1.6}, "heat_carriers_along_the_worst_direction": {"median_speed_km_per_s": 1.1, "median_lifetime_ps": 14, "percent_of_heat_capacity_that_carries_half_the_heat": 0.22}, "frequency_below_which_heat_is_carried_cm-1": {"50%": 33, "90%": 359}, "percent_of_heat_by_frequency_cm-1": {"0 to 50": 63, "50 to 100": 10, "100 to 150": 3, "150 to 200": 3, "200 to 250": 2, "250 to 300": 2, "300 to 350": 4, "350 to 400": 7, "over 400": 4}, "percent_of_heat_by_branch": {"1": 20, "2": 19, "3": 21, "4": 1, "5": 1, "6": 1, "7 to 78": 37}, "modes_that_carry_the_most_heat": [{"branch": 3, "at": "q = (0, 1/3, 1/7)", "equivalent_wavevectors": 4, "frequency_cm-1": 35, "speed_km_per_s": 3.5, "lifetime_ps": 11, "percent_of_heat": 4.1}, {"branch": 3, "at": "q = (0, 0, 1/7)", "equivalent_wavevectors": 2, "frequency_cm-1": 32, "speed_km_per_s": 3.8, "lifetime_ps": 14, "percent_of_heat": 3.7}, {"branch": 3, "at": "q = (0, 1/3, 0)", "equivalent_wavevectors": 2, "frequency_cm-1": 20, "speed_km_per_s": 3.0, "lifetime_ps": 22, "percent_of_heat": 3.2}, {"branch": 3, "at": "q = (1/5, 0, −1/7)", "equivalent_wavevectors": 2, "frequency_cm-1": 25, "speed_km_per_s": 3.2, "lifetime_ps": 17, "percent_of_heat": 3.2}, {"branch": 3, "at": "q = (1/5, 1/3, 0)", "equivalent_wavevectors": 4, "frequency_cm-1": 37, "speed_km_per_s": 3.2, "lifetime_ps": 7.3, "percent_of_heat": 2.3}, {"branch": 3, "at": "q = (1/5, 1/3, −1/7)", "equivalent_wavevectors": 4, "frequency_cm-1": 29, "speed_km_per_s": 2.7, "lifetime_ps": 11, "percent_of_heat": 2.3}, {"branch": 2, "at": "q = (1/5, 1/3, −1/7)", "equivalent_wavevectors": 4, "frequency_cm-1": 20, "speed_km_per_s": 2.1, "lifetime_ps": 15, "percent_of_heat": 1.9}, {"branch": 3, "at": "q = (1/5, 0, 0)", "equivalent_wavevectors": 2, "frequency_cm-1": 32, "speed_km_per_s": 3.5, "lifetime_ps": 8.2, "percent_of_heat": 1.9}], "heat_capacity_weighted_anharmonic_linewidth_percent_of_frequency": 4.1, "cubic_forces_at_classical_thermal_displacements_percent_of_harmonic": 17, "four_phonon_percent_of_heat_carrying_phonons_scattering": 15, "tunnelling_percent_of_conductivity": 22}, "ground_state": {"method": "r²SCAN", "program": "dft", "energy_above_hull_meV_per_atom": 0, "magnetic_order": "none"}, "notes_on_the_results": {"notes": ["The direction of the lowest principal value lies along b.", "The conductivity would be 16% higher without four-phonon scattering, and unchanged in the relaxation-time approximation.", "Our own correction for the longest sound waves, which phono3py's mesh samples poorly, gives 12% of the conductivity.", "The grains' walls are taken to scatter every phonon. The conductivity in grains includes 0.22 W/(m K) of tunnelling, which was calculated again with the walls' scattering added to the modes' widths. The values by axis within one grain include tunnelling.", "Tunnelling isn't calculated again for the mean values without four-phonon scattering and with one isotope of each element, but is held at 0.22 W/(m K).", "By the fitted force constants, the lowest optical mode at Γ is 36 cm⁻¹, with 58% of its kinetic energy on Cs (55% on Cs2), 25% on O (12% on O2) and 14% on Ge; and the lowest mode of the waves that double the cell, at the zone-boundary point q = (1, 0, 0) ≡ (0, 1, 0), is 16 cm⁻¹, moving the atoms mostly along a, with 53% of its kinetic energy on Cs (27% on Cs1 and 26% on Cs2), 25% on Ge and 18% on O. Under 40 cm⁻¹ the fit can be off by tens of cm⁻¹, and can hide a weak instability. A mode can be low because its atoms are heavy, so these shares needn't show which atom is held most loosely.", "At 300 K its phonons are strongly damped. Heat then also shifts their frequencies, which is left out, and can change the value by a third or more.", "A separate calculation of its harmonic spectrum, by frozen waves, found no imaginary mode at its own wavevectors."]}, "run_times": {"this_property": ["Drawing of randomly displaced supercells: 3 s on 4 vCPUs (AMD EPYC).", "r²SCAN single point, 72 runs: from 8 s (130 atoms, 1 k-point) to 35 s (130 atoms, 4 k-points) on 16 vCPUs (AMD EPYC), summing to 22 min.", "r²SCAN single point, 2 runs (104 atoms, 1 k-point): 23 to 34 s each on 4 vCPUs.", "r²SCAN DFPT permittivity and Born charges with their ground state (26 atoms, 3×3×3 k-mesh, further k-points of its own for the field's response): 22 s on 16 vCPUs (AMD EPYC).", "phono3py and FourPhonon, phonon Boltzmann transport with three-phonon scattering and randomly sampled four-phonon processes, after a fit of force constants to given forces (26 atoms, 210 three-phonon q-points): 7.6 min on 16 vCPUs (AMD EPYC).", "Together these used 8.0 vCPU-hours."]}}